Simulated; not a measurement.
{"formula": "ZrTiV4", "space_group": "I-4m2", "property": "magnetic moments under pressure", "method": {"name": "r²SCAN, from cells of slightly less and more volume with the shape and atoms relaxed, at 0 K", "program": "dft", "known_error": "In our tests of r²SCAN on three strongly magnetic metals, the net moment's fall with pressure was within 12% of the measured one in two of them, but three times too small in YFe₂, and in 29 crystals whose d ln m/d ln V was 1 or more, another meta-GGA found no magnetic order in half, and typically differed by a factor of two in the rest."}, "notes": ["The remaining notes are on the crystal's structure and ground state.", "r²SCAN can give a metal moments that are too large, or that the real one lacks, and can choose the wrong order."], "caution": "The crystal's structure or ground state is in some doubt; see the notes after the results.", "values": {"log_moment_slope_with_log_volume": 7.78, "hydrostatic_bulk_modulus_GPa": 112}, "structure": {"cell": {"a": 5.224, "c": 7.024}, "sites": [["Zr", "2a", 0, 0, 0], ["Ti", "2c", 0, 0.5, 0.25], ["V", "8i", 0.263, 0, 0.3879]], "relaxed_in": "r²SCAN", "starting_structure": "a calculated one from the Alexandria database"}, "ground_state": {"method": "r²SCAN", "program": "dft", "energy_above_hull_meV_per_atom": 97, "magnetic_order": "antiferromagnetic", "kind_of_order_is_decided_in_this_method": false}, "notes_on_the_results": {"notes": ["With 2% less and more volume (steps of 0.02 in ln V), and the shape and atoms relaxed, in the same magnetic order, the pressure changes by +2.31 and −2.17 GPa, which is a bulk modulus of 112 GPa. Each 1% of volume changes a by 0.30% and c by 0.40%.", "The integral of the spin density's size, which is 0.66 μB per atom, changes by −16.33% when squeezed and by +14.79% when stretched, so d ln m/d ln V is 7.78.", "The remaining notes are on the crystal's structure and ground state.", "The crystal's relaxation began in space group F-43m with 6 atoms in the primitive cell, and didn't keep that symmetry.", "The magnetic order is undecided, since the lowest states are too close to rank with confidence.", "Against the structure on which the magnetic orders were first compared, the lowest one's relaxation strains the crystal by up to 2.9% and shifts atoms by up to 0.11 Å."]}, "run_times": {"this_property": ["r²SCAN relaxation in a fixed cell, 5 runs (6 atoms, 10×10×10 k-mesh, spin-polarised): from 29 s to 86 s (both of those: 3 steps) on 16 vCPUs, summing to 4.4 min."]}}